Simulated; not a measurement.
{"material": "amorphous B₀.₆Al₀.₄O₁.₅ on SiGe", "family": "amorphous insulators on silicon, germanium and other cubic channels", "design": {"channel": "SiGe", "host": "B", "guest": "Al", "share": 0.4, "nitrogen": 0}, "what": "one periodic stack of amorphous B₀.₆Al₀.₄O₁.₅ and SiGe(001), with two interfaces", "formula": "Al24B36Ge44O106Si44", "method": "A stack is periodic, with two abrupt interfaces on SiGe(001), and has no native oxide, interlayer, hydrogen or fixed charge. The insulator has just enough extra anions to take the electrons of the faces' cut bonds. The channel is an unstrained, ordered cell of eight atoms, and not a random alloy. The insulator was melted and quenched between the faces by the learned potential PET-MAD, with every mass set to 25 u, under restraints that keep the channel whole, its back bonds free of anions, the anions apart and the film unpolarised. Then r²SCAN relaxed it for up to about eight steps at one k-point, with the channel's inner planes held, and lined up the two sides by the potentials at their atoms. The insulator's edges are medians over 6 cells of the glass alone, which PET-MAD quenched and r²SCAN relaxed. They are from PBE0 with 1/ε∞ of exact exchange, in one snapshot of PET-MAD's zero-point and 300 K vibrations. The channel's edges are HSE06's at r²SCAN's lattice, with the valence edge raised as spin–orbit coupling raises r²SCAN's. The code is our DFT code, but for the channel's lattice and spin–orbit shift and the glass's ε∞, which are VASP's.", "check_against_measurements": {"summary": "This method failed its check, against internal photoemission from one group on 12 channels and photoemission from seven groups on silicon. Between channels, a change in the insulator's conduction edge over the channel's valence edge was 0.68 eV off (root mean square), where 0.5 was allowed and predicting no change gives 0.70. A change of insulator was 0.69 eV off for electrons, against 0.64, and 0.87 for holes, against 0.92. Without silica, both were about twice as far off as predicting no change. Against internal photoemission, the conduction edges of insulators other than silica lay 0.5 eV too low on silicon, on average, and 0.5 eV too high on germanium. Barriers for holes were 0.7 eV too high on average, and Al₂O₃'s and HfO₂'s on silicon 0.9 to 2.3 eV too high. Nine of the alloy channels weren't compared, SiGe among them. The channel's gap, which the barrier for electrons subtracts, is unchecked, as are the density, the permittivity and the bonds.", "properties": {}}, "caveats": ["The potential feels no long-range field, and it sets where the ions near the interface end up, and so the interface's dipole. Melting eight pairs again in r²SCAN moved their mean barriers by up to 0.7 eV, and the standard errors leave that out.", "A stack has a gap if r²SCAN gives it over 0.3 eV at its one k-point. The others are averaged in, and the mean is unsound if they are the majority.", "By our own rule, a cell is partly crystallised if its cations' strongest Bragg peak is over half a perfect crystal's. Glassy ones have 0.15 to 0.4 of it, and some lie between.", "The hybrid's gaps of these glasses can miss those of real films by about 2 eV either way. Silica's is 9.9 eV against a measured 8.9 (Afanas'ev and Stesmans, 2000)."], "this_stack": {"electron_barrier_ev": 3.824, "hole_barrier_ev": 4.115, "r2scan_gap_at_one_k_point_ev": 0.591}, "mean_of_all_stacks": {"electron_barrier_ev": 3.58, "hole_barrier_ev": 4.359, "percent_with_a_gap": 90.0}, "partly_crystallised": false, "strongest_bragg_peak_of_the_cations": 0.123, "mean_atom_of_the_channel_faces": {"bonds_to_insulator_anions": 1.938, "bonds_to_insulator_cations": 0.0, "bonds_along_the_face": 0.125, "share_with_under_four_bonds": 0.0}, "largest_force_left_ev_angstrom": 0.385, "quench_ps": 13.8, "structure_from_learned_potential": {"lattice_angstrom": [[11.106, 0.0, 0.0], [0.0, 11.106, 0.0], [0.0, 0.0, 33.06]], "sites_fractional": [["Si", 0.9767, 0.9704, 0.4208], ["Ge", 0.2664, 0.2582, 0.414], ["Si", 0.9795, 0.4603, 0.4217], ["Ge", 0.3156, 0.8403, 0.4301], ["Si", 0.4804, 0.9827, 0.4124], ["Ge", 0.7621, 0.2654, 0.4149], ["Si", 0.4648, 0.4821, 0.4199], ["Ge", 0.7654, 0.7566, 0.4268], ["Si", 0.117, 0.3701, 0.3761], ["Ge", 0.3769, 0.1202, 0.3712], ["Si", 0.1284, 0.8692, 0.3823], ["Ge", 0.3657, 0.6378, 0.381], ["Si", 0.6152, 0.3839, 0.3779], ["Ge", 0.88, 0.1158, 0.377], ["Si", 0.6223, 0.8627, 0.3791], ["Ge", 0.8828, 0.6179, 0.3824], ["Si", 0.0004, 0.2439, 0.3351], ["Ge", 0.2389, 0.9949, 0.3354], ["Si", 0.0056, 0.7456, 0.3388], ["Ge", 0.2447, 0.5044, 0.3373], ["Si", 0.5057, 0.2515, 0.3349], ["Ge", 0.743, 0.9958, 0.3368], ["Si", 0.4996, 0.7435, 0.3365], ["Ge", 0.7475, 0.5048, 0.3373], ["Si", 0.1223, 0.125, 0.2939], ["Ge", 0.3778, 0.375, 0.2939], ["Si", 0.1223, 0.625, 0.2939], ["Ge", 0.3778, 0.875, 0.2939], ["Si", 0.6223, 0.125, 0.2939], ["Ge", 0.8778, 0.375, 0.2939], ["Si", 0.6223, 0.625, 0.2939], ["Ge", 0.8778, 0.875, 0.2939], ["Si", 0.0027, 0.0, 0.252], ["Ge", 0.2472, 0.25, 0.252], ["Si", 0.0027, 0.5, 0.252], ["Ge", 0.2472, 0.75, 0.252], ["Si", 0.5027, 0.0, 0.252], ["Ge", 0.7472, 0.25, 0.252], ["Si", 0.5027, 0.5, 0.252], ["Ge", 0.7472, 0.75, 0.252], ["Si", 0.1223, 0.375, 0.21], ["Ge", 0.3778, 0.125, 0.21], ["Si", 0.1223, 0.875, 0.21], ["Ge", 0.3778, 0.625, 0.21], ["Si", 0.6223, 0.375, 0.21], ["Ge", 0.8778, 0.125, 0.21], ["Si", 0.6223, 0.875, 0.21], ["Ge", 0.8778, 0.625, 0.21], ["Si", 0.0027, 0.25, 0.168], ["Ge", 0.2472, 0.0, 0.168], ["Si", 0.0027, 0.75, 0.168], ["Ge", 0.2472, 0.5, 0.168], ["Si", 0.5027, 0.25, 0.168], ["Ge", 0.7472, 0.0, 0.168], ["Si", 0.5027, 0.75, 0.168], ["Ge", 0.7472, 0.5, 0.168], ["Si", 0.1223, 0.125, 0.126], ["Ge", 0.3778, 0.375, 0.126], ["Si", 0.1223, 0.625, 0.126], ["Ge", 0.3778, 0.875, 0.126], ["Si", 0.6223, 0.125, 0.126], ["Ge", 0.8778, 0.375, 0.126], ["Si", 0.6223, 0.625, 0.126], ["Ge", 0.8778, 0.875, 0.126], ["Si", 0.007, 0.9955, 0.086], ["Ge", 0.248, 0.2514, 0.0841], ["Si", 0.0047, 0.502, 0.0828], ["Ge", 0.2491, 0.748, 0.0824], ["Si", 0.5057, 0.0001, 0.0826], ["Ge", 0.7479, 0.2482, 0.083], ["Si", 0.5059, 0.4974, 0.0843], ["Ge", 0.7496, 0.7513, 0.0823], ["Si", 0.123, 0.3754, 0.0412], ["Ge", 0.3879, 0.1351, 0.0427], ["Si", 0.1231, 0.8772, 0.0416], ["Ge", 0.3862, 0.6245, 0.0425], ["Si", 0.624, 0.3738, 0.0406], ["Ge", 0.8903, 0.1247, 0.0456], ["Si", 0.6242, 0.8773, 0.0387], ["Ge", 0.8927, 0.6352, 0.0401], ["Si", 0.022, 0.2297, 0.002], ["Ge", 0.2325, 0.0315, 0.0055], ["Si", 0.9901, 0.7815, 0.9953], ["Ge", 0.2739, 0.4801, 0.0014], ["Si", 0.4843, 0.2729, 0.9966], ["Ge", 0.7834, 0.9874, 0.0008], ["Si", 0.5264, 0.7248, 0.0], ["Ge", 0.7435, 0.521, 0.0036], ["B", 0.0924, 0.3784, 0.5533], ["O", 0.9769, 0.5021, 0.7545], ["O", 0.5781, 0.6996, 0.7112], ["O", 0.8216, 0.3424, 0.7853], ["Al", 0.8484, 0.2072, 0.9292], ["O", 0.8706, 0.8782, 0.4334], ["O", 0.0545, 0.2756, 0.7041], ["O", 0.9028, 0.6039, 0.55], ["B", 0.0107, 0.5804, 0.5713], ["O", 0.8429, 0.1665, 0.8258], ["O", 0.8242, 0.8868, 0.5253], ["O", 0.9525, 0.4939, 0.6678], ["B", 0.626, 0.6111, 0.8061], ["Al", 0.5883, 0.232, 0.9058], ["B", 0.6734, 0.7215, 0.5107], ["B", 0.1367, 0.5803, 0.479], ["B", 0.9209, 0.8712, 0.5518], ["O", 0.5849, 0.3067, 0.7345], ["O", 0.5807, 0.7993, 0.5115], ["O", 0.672, 0.1157, 0.6818], ["O", 0.2653, 0.1113, 0.6209], ["Al", 0.5446, 0.5824, 0.5802], ["O", 0.6903, 0.6492, 0.5463], ["O", 0.2937, 0.36, 0.7288], ["O", 0.774, 0.5986, 0.6078], ["O", 0.6557, 0.2136, 0.7964], ["O", 0.3036, 0.981, 0.9611], ["O", 0.7155, 0.3897, 0.6473], ["O", 0.3812, 0.3698, 0.9863], ["B", 0.6076, 0.3744, 0.6242], ["O", 0.9489, 0.0607, 0.7371], ["O", 0.2024, 0.8016, 0.8356], ["B", 0.5869, 0.0192, 0.5966], ["B", 0.3908, 0.9294, 0.7918], ["O", 0.098, 0.4628, 0.8716], ["O", 0.9758, 0.8489, 0.742], ["B", 0.1147, 0.7237, 0.9189], ["O", 0.2597, 0.9368, 0.4753], ["O", 0.2309, 0.5279, 0.9531], ["O", 0.5778, 0.7311, 0.8027], ["O", 0.3658, 0.7605, 0.4754], ["O", 0.3812, 0.3652, 0.4245], ["O", 0.9495, 0.7381, 0.6814], ["O", 0.5002, 0.2867, 0.8674], ["Al", 0.9299, 0.1667, 0.7012], ["Al", 0.1715, 0.0693, 0.4824], ["O", 0.0522, 0.7305, 0.8831], ["B", 0.5245, 0.881, 0.5371], ["O", 0.2007, 0.9979, 0.8945], ["O", 0.5659, 0.9293, 0.6891], ["B", 0.2908, 0.9765, 0.9209], ["O", 0.2, 0.0825, 0.6891], ["O", 0.3912, 0.9303, 0.8987], ["B", 0.9441, 0.1881, 0.8496], ["O", 0.1834, 0.6255, 0.6782], ["Al", 0.8488, 0.4923, 0.7916], ["B", 0.1179, 0.773, 0.5194], ["B", 0.2084, 0.0575, 0.7775], ["O", 0.9337, 0.1653, 0.8895], ["O", 0.3003, 0.0104, 0.8062], ["O", 0.5394, 0.0686, 0.4468], ["Al", 0.9792, 0.1689, 0.5418], ["Al", 0.4746, 0.6211, 0.6743], ["O", 0.1316, 0.1035, 0.5319], ["O", 0.5446, 0.2899, 0.6464], ["O", 0.643, 0.9076, 0.9307], ["O", 0.8729, 0.3681, 0.4339], ["O", 0.0326, 0.6373, 0.606], ["O", 0.0576, 0.734, 0.9552], ["O", 0.4195, 0.9116, 0.7546], ["Al", 0.9533, 0.4017, 0.7112], ["O", 0.2345, 0.1932, 0.4595], ["B", 0.9018, 0.7873, 0.7145], ["O", 0.4991, 0.5465, 0.4608], ["O", 0.998, 0.3209, 0.535], ["O", 0.4339, 0.8719, 0.8266], ["B", 0.7047, 0.6852, 0.7109], ["Al", 0.9758, 0.0064, 0.6193], ["O", 0.9087, 0.5139, 0.8399], ["B", 0.4271, 0.2863, 0.8366], ["O", 0.6277, 0.4999, 0.9105], ["O", 0.7025, 0.0317, 0.6157], ["B", 0.7961, 0.6174, 0.5686], ["O", 0.0917, 0.5031, 0.5544], ["O", 0.121, 0.9792, 0.77], ["O", 0.4234, 0.4797, 0.6867], ["O", 0.1851, 0.3181, 0.5717], ["O", 0.0892, 0.6904, 0.4899], ["O", 0.7665, 0.0719, 0.9511], ["O", 0.3803, 0.5512, 0.9004], ["O", 0.7285, 0.3122, 0.915], ["O", 0.688, 0.0087, 0.4917], ["B", 0.7908, 0.0012, 0.5154], ["O", 0.9334, 0.2715, 0.9669], ["B", 0.5757, 0.2737, 0.773], ["Al", 0.297, 0.3126, 0.7795], ["Al", 0.2099, 0.2283, 0.7063], ["O", 0.2508, 0.5449, 0.4811], ["O", 0.6345, 0.6323, 0.9903], ["Al", 0.4171, 0.1826, 0.6414], ["O", 0.8863, 0.8762, 0.9823], ["O", 0.5907, 0.9306, 0.5678], ["O", 0.3634, 0.7241, 0.6987], ["O", 0.5277, 0.7391, 0.8736], ["O", 0.6435, 0.0909, 0.8932], ["O", 0.4621, 0.7586, 0.9583], ["Al", 0.1499, 0.3427, 0.8427], ["B", 0.5544, 0.0481, 0.6872], ["O", 0.016, 0.1406, 0.5941], ["O", 0.8513, 0.1003, 0.5261], ["O", 0.9074, 0.8987, 0.5909], ["O", 0.0528, 0.5061, 0.4596], ["B", 0.319, 0.8517, 0.5069], ["O", 0.5808, 0.4299, 0.5903], ["B", 0.6812, 0.0195, 0.9231], ["O", 0.5625, 0.5356, 0.8304], ["O", 0.035, 0.0385, 0.4579], ["Al", 0.4807, 0.8267, 0.7162], ["O", 0.3022, 0.2832, 0.8369], ["O", 0.7256, 0.5858, 0.7852], ["B", 0.7776, 0.2418, 0.8021], ["O", 0.1827, 0.4173, 0.7947], ["O", 0.3137, 0.2962, 0.6656], ["B", 0.012, 0.9642, 0.7486], ["O", 0.4586, 0.2937, 0.7938], ["O", 0.4546, 0.1131, 0.6884], ["B", 0.2508, 0.6652, 0.7089], ["Al", 0.5089, 0.8393, 0.9171], ["Al", 0.041, 0.6327, 0.6574], ["O", 0.5188, 0.6479, 0.6267], ["B", 0.2884, 0.5913, 0.9231], ["Al", 0.5221, 0.5669, 0.8802], ["Al", 0.668, 0.2869, 0.6895], ["O", 0.0281, 0.8384, 0.5359], ["O", 0.8304, 0.2914, 0.7049], ["O", 0.1135, 0.9644, 0.6385], ["O", 0.8718, 0.0775, 0.6573], ["O", 0.4425, 0.6012, 0.5428], ["O", 0.4948, 0.0897, 0.6056], ["O", 0.2309, 0.1705, 0.7624], ["B", 0.6463, 0.0941, 0.4666], ["O", 0.223, 0.6428, 0.7483], ["O", 0.4096, 0.9123, 0.529], ["B", 0.747, 0.0705, 0.6505], ["O", 0.7946, 0.4765, 0.9552], ["O", 0.7409, 0.5786, 0.6965], ["O", 0.0498, 0.2293, 0.8336], ["Al", 0.8011, 0.5253, 0.6521], ["O", 0.0846, 0.6254, 0.8231], ["Al", 0.2816, 0.9222, 0.8557], ["B", 0.1938, 0.047, 0.6504], ["Al", 0.3894, 0.6069, 0.4953], ["B", 0.3532, 0.3858, 0.692], ["B", 0.1177, 0.7263, 0.8471], ["B", 0.7169, 0.4361, 0.9264], ["B", 0.517, 0.7784, 0.8336], ["Al", 0.1231, 0.5527, 0.7742], ["O", 0.735, 0.6975, 0.4754], ["O", 0.2362, 0.7032, 0.9148], ["O", 0.5328, 0.2189, 0.9549], ["O", 0.1257, 0.1376, 0.986], ["O", 0.2321, 0.7965, 0.5315], ["O", 0.7792, 0.777, 0.7231], ["Al", 0.1736, 0.1657, 0.5805], ["O", 0.7051, 0.1994, 0.4595], ["B", 0.0226, 0.5307, 0.8494]]}, "structure_after_r2scan": {"lattice_angstrom": [[11.106, 0.0, 0.0], [0.0, 11.106, 0.0], [0.0, 0.0, 33.06]], "sites_fractional": [["Si", 0.9853, 0.9754, 0.4194], ["Ge", 0.2676, 0.2602, 0.4162], ["Si", 0.9854, 0.4662, 0.4219], ["Ge", 0.318, 0.8473, 0.4336], ["Si", 0.4844, 0.9838, 0.4156], ["Ge", 0.767, 0.278, 0.4169], ["Si", 0.4681, 0.4832, 0.4218], ["Ge", 0.7698, 0.7656, 0.4208], ["Si", 0.1191, 0.3689, 0.3773], ["Ge", 0.3817, 0.1232, 0.3743], ["Si", 0.1366, 0.8717, 0.3801], ["Ge", 0.3705, 0.6331, 0.3787], ["Si", 0.6192, 0.3892, 0.3774], ["Ge", 0.8806, 0.1232, 0.3776], ["Si", 0.6232, 0.8706, 0.3787], ["Ge", 0.8859, 0.6199, 0.3817], ["Si", 0.0024, 0.2468, 0.3351], ["Ge", 0.2466, 0.9997, 0.3351], ["Si", 0.0081, 0.7473, 0.3386], ["Ge", 0.2439, 0.5025, 0.3373], ["Si", 0.5072, 0.2536, 0.3359], ["Ge", 0.7455, 0.0003, 0.3368], ["Si", 0.5015, 0.748, 0.3362], ["Ge", 0.751, 0.5072, 0.3366], ["Si", 0.1223, 0.125, 0.2939], ["Ge", 0.3778, 0.375, 0.2939], ["Si", 0.1223, 0.625, 0.2939], ["Ge", 0.3778, 0.875, 0.2939], ["Si", 0.6223, 0.125, 0.2939], ["Ge", 0.8778, 0.375, 0.2939], ["Si", 0.6223, 0.625, 0.2939], ["Ge", 0.8778, 0.875, 0.2939], ["Si", 0.0027, 0.0, 0.252], ["Ge", 0.2472, 0.25, 0.252], ["Si", 0.0027, 0.5, 0.252], ["Ge", 0.2472, 0.75, 0.252], ["Si", 0.5027, 0.0, 0.252], ["Ge", 0.7472, 0.25, 0.252], ["Si", 0.5027, 0.5, 0.252], ["Ge", 0.7472, 0.75, 0.252], ["Si", 0.1223, 0.375, 0.21], ["Ge", 0.3778, 0.125, 0.21], ["Si", 0.1223, 0.875, 0.21], ["Ge", 0.3778, 0.625, 0.21], ["Si", 0.6223, 0.375, 0.21], ["Ge", 0.8778, 0.125, 0.21], ["Si", 0.6223, 0.875, 0.21], ["Ge", 0.8778, 0.625, 0.21], ["Si", 0.0027, 0.25, 0.168], ["Ge", 0.2472, 0.0, 0.168], ["Si", 0.0027, 0.75, 0.168], ["Ge", 0.2472, 0.5, 0.168], ["Si", 0.5027, 0.25, 0.168], ["Ge", 0.7472, 0.0, 0.168], ["Si", 0.5027, 0.75, 0.168], ["Ge", 0.7472, 0.5, 0.168], ["Si", 0.1223, 0.125, 0.126], ["Ge", 0.3778, 0.375, 0.126], ["Si", 0.1223, 0.625, 0.126], ["Ge", 0.3778, 0.875, 0.126], ["Si", 0.6223, 0.125, 0.126], ["Ge", 0.8778, 0.375, 0.126], ["Si", 0.6223, 0.625, 0.126], ["Ge", 0.8778, 0.875, 0.126], ["Si", 0.0035, 0.9971, 0.0861], ["Ge", 0.2455, 0.2519, 0.0846], ["Si", 0.0021, 0.5024, 0.0835], ["Ge", 0.2466, 0.7496, 0.0833], ["Si", 0.5025, 0.0014, 0.0832], ["Ge", 0.7451, 0.2501, 0.0838], ["Si", 0.5029, 0.4989, 0.0846], ["Ge", 0.7475, 0.7513, 0.0825], ["Si", 0.1153, 0.3724, 0.0419], ["Ge", 0.3811, 0.1323, 0.0429], ["Si", 0.118, 0.8753, 0.042], ["Ge", 0.3794, 0.624, 0.043], ["Si", 0.6186, 0.3728, 0.0411], ["Ge", 0.882, 0.1231, 0.0459], ["Si", 0.6163, 0.8747, 0.0393], ["Ge", 0.8867, 0.6308, 0.0399], ["Si", 0.0139, 0.2261, 0.0025], ["Ge", 0.2257, 0.0286, 0.0062], ["Si", 0.9814, 0.7798, 0.9975], ["Ge", 0.2648, 0.4782, 0.0041], ["Si", 0.475, 0.2741, 0.9987], ["Ge", 0.7737, 0.9829, 0.0028], ["Si", 0.5197, 0.722, 0.0005], ["Ge", 0.735, 0.5187, 0.0037], ["B", 0.0858, 0.3858, 0.5652], ["O", 0.9456, 0.4789, 0.7573], ["O", 0.5497, 0.6781, 0.7149], ["O", 0.7922, 0.3193, 0.79], ["Al", 0.8334, 0.1969, 0.9309], ["O", 0.8885, 0.8723, 0.4275], ["O", 0.0284, 0.2613, 0.7058], ["O", 0.8826, 0.5763, 0.5515], ["B", 0.9696, 0.5694, 0.5811], ["O", 0.8187, 0.1392, 0.8274], ["O", 0.8662, 0.9055, 0.5148], ["O", 0.9122, 0.4806, 0.6721], ["B", 0.5958, 0.5863, 0.8063], ["Al", 0.5718, 0.2263, 0.9077], ["B", 0.6794, 0.7496, 0.5035], ["B", 0.144, 0.5798, 0.4827], ["B", 0.9203, 0.8721, 0.5508], ["O", 0.5601, 0.2852, 0.7377], ["O", 0.5869, 0.83, 0.5021], ["O", 0.6507, 0.0921, 0.6852], ["O", 0.2446, 0.0949, 0.6232], ["Al", 0.5319, 0.564, 0.5881], ["O", 0.707, 0.6982, 0.5399], ["O", 0.2682, 0.3412, 0.7312], ["O", 0.7087, 0.5656, 0.5939], ["O", 0.6285, 0.1873, 0.7992], ["O", 0.2964, 0.9812, 0.9609], ["O", 0.6836, 0.3889, 0.6513], ["O", 0.3734, 0.3716, 0.9877], ["B", 0.5757, 0.3587, 0.6302], ["O", 0.9209, 0.0472, 0.7398], ["O", 0.175, 0.7796, 0.8359], ["B", 0.5734, 0.0318, 0.5919], ["B", 0.361, 0.9095, 0.7934], ["O", 0.0658, 0.4398, 0.8733], ["O", 0.9298, 0.8407, 0.7567], ["B", 0.0966, 0.7137, 0.9202], ["O", 0.2601, 0.9434, 0.4769], ["O", 0.2126, 0.5268, 0.9567], ["O", 0.5453, 0.7047, 0.8024], ["O", 0.3554, 0.7592, 0.4788], ["O", 0.38, 0.3708, 0.4262], ["O", 0.9359, 0.728, 0.6969], ["O", 0.4748, 0.274, 0.8703], ["Al", 0.9066, 0.1501, 0.7031], ["Al", 0.1702, 0.0759, 0.4841], ["O", 0.0297, 0.7105, 0.8852], ["B", 0.5277, 0.8994, 0.5309], ["O", 0.1772, 0.9706, 0.8974], ["O", 0.547, 0.9035, 0.6934], ["B", 0.2742, 0.9614, 0.9218], ["O", 0.1697, 0.0658, 0.6905], ["O", 0.3725, 0.9145, 0.8986], ["B", 0.9209, 0.1657, 0.8504], ["O", 0.1513, 0.6106, 0.678], ["Al", 0.8181, 0.4691, 0.7945], ["B", 0.1123, 0.7656, 0.526], ["B", 0.1802, 0.0417, 0.7816], ["O", 0.9129, 0.149, 0.8907], ["O", 0.2735, 0.9911, 0.809], ["O", 0.5395, 0.0636, 0.4524], ["Al", 0.9742, 0.184, 0.5425], ["Al", 0.4468, 0.6019, 0.6782], ["O", 0.1246, 0.1122, 0.5333], ["O", 0.5262, 0.266, 0.6525], ["O", 0.6284, 0.8973, 0.9302], ["O", 0.8778, 0.3776, 0.4373], ["O", 0.9405, 0.6257, 0.617], ["O", 0.0448, 0.7305, 0.9568], ["O", 0.3869, 0.8936, 0.7558], ["Al", 0.9218, 0.3833, 0.7129], ["O", 0.235, 0.2008, 0.4628], ["B", 0.8699, 0.7759, 0.7264], ["O", 0.5001, 0.5511, 0.4621], ["O", 0.9983, 0.3365, 0.5412], ["O", 0.4055, 0.8478, 0.8273], ["B", 0.6756, 0.6857, 0.7076], ["Al", 0.9505, 0.0095, 0.6174], ["O", 0.8767, 0.498, 0.8426], ["B", 0.4018, 0.2699, 0.8395], ["O", 0.6074, 0.4846, 0.9131], ["O", 0.6811, 0.0406, 0.6155], ["B", 0.7697, 0.614, 0.5606], ["O", 0.074, 0.5062, 0.5771], ["O", 0.0866, 0.969, 0.7775], ["O", 0.4022, 0.4584, 0.6902], ["O", 0.1784, 0.3188, 0.5809], ["O", 0.0908, 0.685, 0.4953], ["O", 0.7506, 0.063, 0.9526], ["O", 0.3621, 0.5395, 0.9038], ["O", 0.7156, 0.3027, 0.9161], ["O", 0.7324, 0.0127, 0.4747], ["B", 0.8188, 0.0153, 0.5052], ["O", 0.9239, 0.2619, 0.967], ["B", 0.55, 0.2506, 0.7759], ["Al", 0.2713, 0.2939, 0.7818], ["Al", 0.1835, 0.2107, 0.7081], ["O", 0.255, 0.5421, 0.491], ["O", 0.6298, 0.633, 0.99], ["Al", 0.3967, 0.1623, 0.6427], ["O", 0.8773, 0.8737, 0.9841], ["O", 0.5959, 0.9626, 0.5582], ["O", 0.333, 0.7026, 0.7019], ["O", 0.5092, 0.723, 0.8741], ["O", 0.624, 0.0844, 0.8954], ["O", 0.4495, 0.7523, 0.9594], ["Al", 0.1223, 0.3222, 0.8443], ["B", 0.5342, 0.0217, 0.689], ["O", 0.0015, 0.1439, 0.5947], ["O", 0.8507, 0.1206, 0.5217], ["O", 0.8778, 0.9128, 0.5863], ["O", 0.0699, 0.5107, 0.4575], ["B", 0.3129, 0.8555, 0.5093], ["O", 0.5293, 0.4072, 0.5976], ["B", 0.6645, 0.0109, 0.9243], ["O", 0.5371, 0.5134, 0.8328], ["O", 0.0377, 0.0417, 0.4579], ["Al", 0.4521, 0.8055, 0.7189], ["O", 0.2768, 0.2669, 0.8397], ["O", 0.694, 0.5583, 0.7848], ["B", 0.7505, 0.2154, 0.805], ["O", 0.1552, 0.3974, 0.7966], ["O", 0.294, 0.2745, 0.6687], ["B", 0.9764, 0.9533, 0.7569], ["O", 0.4334, 0.2737, 0.7966], ["O", 0.4314, 0.0814, 0.6872], ["B", 0.2184, 0.6454, 0.7098], ["Al", 0.4948, 0.8279, 0.9168], ["Al", 0.9996, 0.6208, 0.6662], ["O", 0.4865, 0.6358, 0.6311], ["B", 0.2706, 0.5843, 0.9255], ["Al", 0.5021, 0.5509, 0.8825], ["Al", 0.6443, 0.2696, 0.6926], ["O", 0.0188, 0.7995, 0.55], ["O", 0.8031, 0.272, 0.7076], ["O", 0.083, 0.956, 0.6375], ["O", 0.8497, 0.0708, 0.6579], ["O", 0.4668, 0.6055, 0.5439], ["O", 0.4727, 0.0878, 0.6023], ["O", 0.2067, 0.1513, 0.7647], ["B", 0.6553, 0.0996, 0.4627], ["O", 0.1876, 0.6196, 0.7488], ["O", 0.4073, 0.9112, 0.5305], ["B", 0.7242, 0.0634, 0.6518], ["O", 0.7823, 0.4703, 0.955], ["O", 0.7154, 0.6157, 0.6784], ["O", 0.0259, 0.2062, 0.8336], ["Al", 0.776, 0.5243, 0.6427], ["O", 0.0557, 0.6032, 0.8252], ["Al", 0.2564, 0.8962, 0.8579], ["B", 0.1666, 0.0331, 0.6512], ["Al", 0.3967, 0.6071, 0.4989], ["B", 0.331, 0.365, 0.6948], ["B", 0.0908, 0.7049, 0.8485], ["B", 0.7026, 0.4259, 0.9276], ["B", 0.4907, 0.7561, 0.8338], ["Al", 0.0916, 0.5306, 0.7761], ["O", 0.737, 0.7103, 0.4691], ["O", 0.2186, 0.6948, 0.915], ["O", 0.5217, 0.2168, 0.9573], ["O", 0.1199, 0.1363, 0.9871], ["O", 0.2209, 0.8146, 0.5347], ["O", 0.746, 0.7624, 0.7303], ["Al", 0.1619, 0.1642, 0.5835], ["O", 0.6861, 0.2179, 0.4582], ["B", 0.9919, 0.5103, 0.8515]]}, "definitions": "The barrier for holes is the channel's valence edge less the insulator's, and that for electrons is the insulator's conduction edge less the channel's. By our own rule, the glass's valence edge passes over one filled level for every 20 anions, which in oxides usually puts it 0.2 to 0.7 eV under the highest, and with nitrogen can put it further. Its conduction edge passes over up to as many empty levels that are spread over fewer than ten atoms.", "run_times": ["r²SCAN and HSE06 on the channel's crystal in our DFT code (8 atoms): 40 s on 16 vCPUs (AMD EPYC).", "melt, quench and vibrations of the glass with PET-MAD, 6 runs (125 atoms): 2,730 to 4,845 s each on 4 vCPUs (AMD EPYC).", "r²SCAN relaxation of the glass in our DFT code, 6 runs (125 atoms): 120 to 436 s each on 16 vCPUs (AMD EPYC, Intel Xeon).", "levels of the glass in our DFT code, once with HSE06 and twice with dielectric-dependent PBE0, 6 runs (125 atoms): 251 to 324 s each on 16 vCPUs (AMD EPYC, Intel Xeon).", "melt and quench of the insulator on the channel with PET-MAD, 10 runs (254 atoms): 1,006 to 1,495 s each on 16 vCPUs (AMD EPYC).", "r²SCAN relaxation of the stack in our DFT code, 10 runs (254 atoms): 217 to 470 s each on 16 vCPUs (AMD EPYC, Intel Xeon)."]}